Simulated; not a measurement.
{"formula": "K3PmHo2Se6", "space_group": "C2/m", "property": "effective masses", "method": {"name": "r²SCAN+rVV10 without spin–orbit coupling or phonons, as the bare bands' conductivity masses, averaged over each edge's carriers at 300 K", "program": "Our DFT code and BoltzTraP2 26.3.1", "known_error": "We have no test with 4f electrons in the core, and in our tests against HSE06 with spin–orbit coupling, r²SCAN's mean masses were 8% off for the electrons of 12 semiconductors and 13% off for the holes of nine, which were mostly too light."}, "notes": ["A carrier's mass is the harmonic mean over directions.", "The distance to the next band is the least at one k-point, among the states within 0.1 eV of the edge.", "Real 4f levels, which are left out, can lie within the gap, and then take the place of a band edge.", "Coordinates of k are in the reciprocal axes of the conventional cell.", "The remaining notes are on the crystal's structure and ground state.", "Pm and Ho are calculated as trivalent, with their 4f electrons held in the core, so those moments and levels are left out. Their PAW files are pslibrary's, regenerated with an added f projector that was set by agreement with VASP.", "The gap in r²SCAN+rVV10 is usually too narrow, but the 4f levels that are left out, above all Pr's and Tb's, can really lie inside a wide gap, and make the real one narrower still."], "values": {"electron_mass_mₑ": 0.52, "electron_masses_by_direction_mₑ": {"along b": 0.46, "along a": 0.46, "normal to the ab plane": 0.72}, "electron_density_of_states_mass_mₑ": 1.4, "effective_density_of_conduction_states_at_300_K_per_cm3": 3.9e+19, "conduction_bottom_at": "zone-boundary point k = (0, 1, 0)", "distance_to_the_next_conduction_band_eV": 0.37, "hole_mass_mₑ": 0.7, "hole_masses_by_direction_mₑ": {"along a": 0.51, "along b": 0.51, "normal to the ab plane": 2.9}, "hole_density_of_states_mass_mₑ": 1.3, "effective_density_of_valence_states_at_300_K_per_cm3": 3.8e+19, "valence_top_at": "Γ", "distance_to_the_next_valence_band_eV": 0.0}, "structure": {"cell": {"a": 7.261, "b": 12.58, "c": 7.935, "beta": 107.78}, "sites": [["K", "2a", 0, 0, 0], ["K", "4g", 0, 0.3351, 0], ["Pm", "2d", 0, 0.5, 0.5], ["Ho", "4h", 0, 0.1669, 0.5], ["Se", "4i", 0.2283, 0, 0.7082], ["Se", "8j", 0.2402, 0.3295, 0.7088]], "relaxed_in": "r²SCAN+rVV10", "starting_structure": "a calculated one from the Alexandria database"}, "ground_state": {"method": "r²SCAN+rVV10", "program": "our DFT code", "energy_above_hull_meV_per_atom": 2, "magnetic_order_without_4f_moments": "none"}, "notes_on_the_results": {"notes": ["Two bands meet at the valence top, to within 5 meV."]}, "run_times": {"this_property": ["Our DFT code, r²SCAN+rVV10 single point with band energies, 6 runs (12 atoms, 30 k-points): from 11 s (bands at 53 k-points) to 40 s (bands at 320 k-points) on 16 vCPUs (Intel Xeon), summing to 2.6 min.", "BoltzTraP2, band interpolation and Boltzmann transport (12 atoms, 6 bands, 772 irreducible k-points): 34 s on 4 vCPUs (AMD EPYC).", "Together these used 44 vCPU-minutes."]}}